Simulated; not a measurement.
{"formula": "Al7BN8", "space_group": "Cm", "property": "point defect", "of": {"defect": "Y on Al's site", "site": ["Al", "4b", 0.3422, 0.2446, 0.1726]}, "method": {"name": "r²SCAN supercell at one k-point, searched from several starting structures in PBEsol, corrected for its size, and set against HSE06's band edges", "program": "VASP 6.6.1, with our DFT code for the band edges and the permittivity, and pydefect 0.10.1 for the correction", "known_error": "This sort of defect wasn't checked systematically, but donors' levels deeper than 0.1 eV were 0.4 eV from measured ones on average, and anion vacancies' 0.6 eV; formation energies were 0.5 eV off for Schottky and Frenkel pairs, nearly all in halides, and a like calculation of neutral oxygen vacancies was 0.8 eV off."}, "notes": ["The remaining notes are on the crystal's structure and ground state.", "The gap in r²SCAN is typically 20 to 30% too narrow, by our tests."], "caution": "Some of these results are doubtful; see the notes after them.", "structure": {"cell": {"a": 9.765, "b": 6.091, "c": 7.182, "beta": 132.7}, "sites": [["Al", "2a", 0, 0, 0], ["Al", "2a", 0.0951, 0, 0.6771], ["Al", "2a", 0.5158, 0, 0.004], ["Al", "4b", 0.2637, 0.2519, 0.5113], ["Al", "4b", 0.3422, 0.2446, 0.1726], ["B", "2a", 0.5887, 0, 0.6741], ["N", "2a", 0.3235, 0, 0.0039], ["N", "2a", 0.4203, 0, 0.6709], ["N", "2a", 0.7938, 0, 0.9766], ["N", "2a", 0.9055, 0, 0.6749], ["N", "4b", 0.0727, 0.2707, 0.5221], ["N", "4b", 0.1504, 0.2458, 0.1743]], "relaxed_in": "r²SCAN", "starting_structure": "an ordered model of a disordered alloy, made by putting other elements into a structure from the Materials Project or the Crystallography Open Database and relaxing it with the learned potential PET-OMat"}, "values": {"stable_charges": null, "transition_levels": null, "formation_energy_with_fermi_level_at_valence_band_top_eV": null, "formation_energy_with_fermi_level_in_mid_gap_eV": null}, "ground_state": {"method": "r²SCAN", "program": "our DFT code", "energy_above_hull_meV_per_atom": 136, "magnetic_order": "none"}, "notes_on_the_results": {"notes": ["Charges from +4 to −2 were calculated, in a supercell of 96 atoms whose images lie 9.8 Å apart. There, at one mean-value k-point, away from Γ, VASP relaxed 115 defect structures with PBEsol, and then, with r²SCAN, the best at each charge that the defect held. A relaxation stops, often at its first step in the second functional, once it is predicted to gain under 4 meV more in the first or 8 meV in the second, and that gain is counted. One that runs out of steps may have up to 50 meV left. The size correction (after Kumagai and Oba) uses a static permittivity of 8.9 to 9.6 by axis. Each of three sites of Al had its own search through the charges. The numbers here are for the site Al5, on which the defect costs least in PBEsol at a charge of 0. Of the five sites that Al has, only three were calculated.", "The band edges are HSE06's, by our DFT code, 5.1 eV apart. Aligned by the mean electrostatic potential, HSE06's valence-band top lies 0.67 eV below r²SCAN's, and its conduction-band bottom 0.06 eV above r²SCAN's, whose gap is 4.35 eV with the supercell's settings. Unless it is said below, a deep level stays put while those edges move, so its depth changes by that edge's shift.", "The defect's levels aren't settled, since at a charge of +2 a run didn't finish or didn't settle.", "The study goes on without counting those runs of the defect, so none of the numbers below is settled. As the Fermi level rises through the gap, the defect's charge goes from +3 to +2, then +1, then 0, then −1, then −2. (+3/+2) lies 0.64 eV above the valence-band top and 4.45 eV below the conduction-band bottom. (+2/+1) lies 1.07 eV above the valence-band top and 4.02 eV below the conduction-band bottom. (+1/0) lies 1.23 eV above the valence-band top and 3.85 eV below the conduction-band bottom. (0/−1) lies 4.60 eV above the valence-band top and 0.49 eV below the conduction-band bottom. (−1/−2) lies 4.90 eV above the valence-band top and 0.19 eV below the conduction-band bottom.", "At a charge of 0, it has 4 N at 2.13 to 2.21 Å, where Al had 4 N at 1.85 to 1.93 Å. At a charge of −1, with one unpaired electron and 35% of the atoms' spin on one Y, it has 4 N at 2.18 to 2.22 Å, where Al had 4 N at 1.85 to 1.93 Å. At a charge of +1, with one unpaired electron and 59% of the atoms' spin on two N, it has 5 N at 2.18 to 2.64 Å, where Al had 4 N at 1.85 to 1.93 Å, and lies 0.3 Å off the site, and one N atom has moved 0.9 Å towards the defect's site. At a charge of +2, it has 5 N at 2.14 to 2.55 Å, where Al had 4 N at 1.85 to 1.93 Å, and lies 0.3 Å off the site, and 2 N atoms have moved 1.0 to 1.3 Å off their sites, and two N have formed a bond of 1.59 Å. At a charge of −2, it has 4 N at 2.18 to 2.23 Å, where Al had 4 N at 1.85 to 1.93 Å.", "Formation energy, not settled: 2.15 eV with the Fermi level in mid-gap (−0.80 eV at the valence-band top and 1.47 eV at the conduction-band bottom), under the conditions of growth that favour the defect most, with chemical potentials, counted from the elements at 0 K, of −2.89 eV for Y and −2.23 eV for Al, in equilibrium with solid AlN from the Materials Project and solid YN from the Materials Project. Where the energy is below zero, the defect would form until it had moved the Fermi level. These energies put the crystal 136 meV per atom above its competing phases of other formulas, so it is taken as level with them, which narrows the chemical potentials' range or fixes them.", "At a charge of +1 the defect can capture an electron from the conduction-band bottom, which frees 3.85 eV. Its luminescence isn't settled, since its levels aren't, so these numbers are only for information. The atoms then move, by 5.0 amu^½ Å in mass-weighted distance, and give 0.43 eV to phonons, so the emission peaks at 3.43 eV. Of that relaxation, 0.22 eV is the correction for the cell's size, mostly for the ions' polarisation beyond it. The motion and its forces are only those within the cell. By the forces that set off that motion, the phonons' mean energy is 111 meV, and so the Huang–Rhys factor is 3.8. That makes the band 0.51 eV wide at half its height in the cold, and 0.52 eV at 300 K. The two states' parabolas cross 6.9 eV up, which is the classical barrier to capture without light. Any error in HSE06's gap passes into these energies.", "At a charge of +2 at least one starting structure didn't settle, or rearranged the whole cell, and is left out. That near the conduction-band bottom, and at so high a charge, (−1/−2) may not lie in the gap at all, given the error of the correction for the cell's size.", "The levels on the other sites are only for information, and are from r²SCAN's energies, counted from HSE06's valence-band top. On Al4 it costs 0.03 eV less in mid-gap, and has (+1/0) at 0.95 eV; (0/−2) at 4.83 eV. On Al3 it costs 0.20 eV more in mid-gap, and has (+1/0) at 0.80 eV; (0/−2) at 4.96 eV.", "An electron that might trap itself beside it wasn't sought. This Y has its usual valence at a charge of 0, so at −2 the last electrons may be trapped on the host's atoms beside it. This Y has no valence electron left to give once the defect's charge is 0, so at +2 the further holes are on the host's atoms. Only the nearest neighbours are listed, so longer bonds may be left out. An element's sites are numbered in the order in which the structure lists them.", "No functional gave this defect settled charges or levels, so there are none to compare.", "Across a series of dopants on Al's site in this crystal, r²SCAN, HSE06 and DD-RSH-CAM agree on the trend of the levels that all three give as values. Among 6 dopants, 19 pairs of those levels have the same charges and lie at least 5% of the gap apart in some functional, and all three put 19 of these pairs in the same order. That leaves out any level that one of them doesn't settle, on which they may agree less. On whether a dopant can turn positive, negative, both or neither anywhere in the gap, they agree for 6 of the 6 whose stable charges all three give."]}, "run_times": {"this_property": ["Our DFT code, r²SCAN single point (16 atoms, 4×4×4 k-mesh): 10 s on 4 vCPUs (AMD EPYC).", "Our DFT code, HSE06 single point (16 atoms, 32 k-points): 18 s on 16 vCPUs (AMD EPYC).", "Our DFT code, r²SCAN single point with band energies (16 atoms, 108 k-points, bands at 4 k-points): 11 s on 4 vCPUs (AMD EPYC).", "Our DFT code, r²SCAN DFPT Γ-point phonons, permittivity and Born charges with their ground state (16 atoms, 4×4×4 k-mesh, further k-points of its own for the field's response): 24 s on 16 vCPUs (AMD EPYC).", "pydefect, finite-size charge corrections, 135 runs: 1 to 4 s each on 4 vCPUs, summing to 5.3 min.", "Its runs, timed or not, include those on the perfect crystal, and any on an element, but not those behind its hull of competing phases."]}}